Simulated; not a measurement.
{"material": "P6₃/m Si₃N₄(10-10) on P-6m2 WC(10-11)", "what": "A dielectric film's permittivity, and the inverse capacitance of its ideal interface, calculated in r²SCAN+rVV10", "check_against_measurements": "The interface capacitance from this method failed its check against measurements, so it is only an ideal, abrupt interface's and shouldn't be taken for a real device's. On six measured capacitors it did worse than guessing, being about 60 m²/F too low for two of amorphous Al₂O₃, for which sapphire stood in, and from 7 too low to 9 too high for the others. The permittivities were far better than guessing, but also missed the bars that were set beforehand: the static one through a few crystals with soft modes, and the electronic one narrowly.", "cell": {"method": "Both lattices are from r²SCAN+rVV10 in VASP, and the electrode is strained to fit the film. This is the pair's smallest fit, whose faces needn't be those that would grow. The learned potential PET-MAD, with D3's dispersion, relaxed 32 placings and chose the endings and how the two lie. r²SCAN+rVV10 in our DFT code then relaxed the stack to 0.01 eV/Å, within any symmetry that it nearly had, and with the electrode's last 3 Å held where that potential left it. The DFT runs have no spin. It wasn't searched for unstable modes, and nothing tests whether the two would react.", "film": {"bulk_lattice_lengths_A": [7.597, 7.597, 2.903], "atoms": 56, "thickness_between_outer_atoms_A": 24.5, "plane_at_the_interface_before_relaxing": "2 N and 1 Si"}, "electrode": {"bulk_lattice_lengths_A": [2.905, 2.905, 2.833], "atoms": 24, "thickness_between_outer_atoms_A": 9.7, "plane_at_the_interface_before_relaxing": "2 C and 2 W", "strain_in_the_plane": "+0.3% and −0.1%"}, "shortest_distance_across": "2.31 Å, from the electrode's W to the film's N"}, "definitions": "The permittivity is along the film's normal. For a film of thickness t, 1/C per area is t/(ε ε₀) plus this one interface's inverse capacitance, and a capacitor's other interface adds its own. t counts from where the film would begin if all its atoms had the density of its middle, and each Å by which that plane is moved into the film adds 11.29/ε m²/F. A negative value only means that the film acts thinner than t. The added oxide thickness is the same quantity in Å of SiO₂. The electrode's imperfect screening is included. A small part of that, the Fermi level's rise within its bands, was worked out from its levels outside the program. Here t counts from 0.84 Å above the electrode's highest atom. Our DFT code's own output counts t from the input's dielectric_boundary, midway between the two sides, and lacks that small part, so it prints another value.", "with_relaxed_ions": {"method": "r²SCAN+rVV10, on 9×4 k-points with 0.15 eV of Gaussian smearing. A charged sheet over the film draws in 3×10¹² electrons per cm², and the values come from a straight line through the potential's change in the film. The ions relax in its field, at 0 K, with the film free along its normal and in shear but clamped in its plane. Constant forces cancel those that the first relaxation left.", "program": "Our DFT code (PAW, 500 eV)", "known_error": "The permittivity was a median of 4% from measurements at room temperature, on 39 crystals, but four of the five measured above 30 came out 18 to 110% too high. The inverse capacitance failed its check, and in trials on about 40 stacks a thicker film, a tighter relaxation or an electrode's finer k-mesh moved it by up to 0.8 m²/F, but for one that then fell into another structure.", "warnings": ["Some of these results are doubtful; see the notes after them."], "errors_from_the_lines_bend_and_any_leak_alone": {"permittivity": 0.1, "inverse_capacitance_m2_per_F": 0.3}, "static_permittivity": 7.76, "inverse_interface_capacitance_m2_per_F": -0.9, "added_oxide_thickness_A": -0.3, "notes_on_the_results": {"warnings": ["The gate stack's results may be inaccurate because the permittivity varies by 1.4% near the middle of the film. Use a thicker film of one material."]}}, "with_frozen_ions": {"method": "r²SCAN+rVV10, on 9×4 k-points with 0.15 eV of Gaussian smearing. A charged sheet over the film draws in 3×10¹² electrons per cm², and the values come from a straight line through the potential's change in the film. The ions are frozen.", "program": "Our DFT code (PAW, 500 eV)", "known_error": "The permittivity was 5% too high on average, against 36 measured crystals. This inverse capacitance wasn't compared with measurements. A k-mesh twice as fine moved it by up to 0.3 m²/F on ten electrodes. VASP repeated it within 0.5 on five of the six stacks that had a value in both codes.", "errors_from_the_lines_bend_and_any_leak_alone": {"permittivity": 0.03, "inverse_capacitance_m2_per_F": 0.3}, "electronic_permittivity": 4.01, "inverse_interface_capacitance_m2_per_F": -1.1, "added_oxide_thickness_A": -0.4}, "bulk_crystal": {"method": "The dielectric response of the film's bulk crystal in r²SCAN+rVV10, along the film's normal, at 0 K and in a fixed cell", "program": "our DFT code", "known_error": "Against measurements, the electronic value was 5% too high on average (41 crystals). The static one was a median of 5% off (43), but up to 60% too high where a mode is soft, and over three times too high in rutile.", "pressure_at_this_lattice_GPa": 0.1, "static_permittivity": 7.77, "electronic_permittivity": 4.01}, "structure": {"about": "As relaxed above. The first 56 atoms are the film's.", "cell_in_the_plane_A": [[2.903, 0.0], [0.0, 7.597]], "symbols": "Si N N N Si Si N N Si Si N N N Si Si N N N Si Si N N Si Si N N N Si Si N N N Si Si N N Si Si N N N Si Si N N N Si Si N N Si Si N N N Si C W C W C W C W C W C W C W C W C W C W C W C W", "positions_A": "0.73 3.03 41.46; 2.18 7.08 41.83; 2.18 2.34 41.94; 0.73 4.67 41.24; 2.18 5.67 41.02; 2.18 0.84 40.96; 0.73 1.37 39.99; 2.18 6.02 39.30; 0.73 6.09 38.40; 0.73 1.51 38.20; 2.18 2.36 37.76; 0.73 4.71 37.37; 0.73 -0.06 37.46; 2.18 3.90 36.93; 0.73 7.31 35.74; 2.18 3.68 35.22; 2.18 6.49 35.24; 0.73 1.28 35.01; 2.18 2.11 34.54; 2.18 5.09 34.21; 0.73 5.12 33.26; 2.18 2.29 32.82; 0.73 2.33 31.88; 0.73 5.30 31.53; 2.18 6.14 31.08; 0.73 0.93 30.86; 0.73 3.71 30.85; 2.18 0.12 30.37; 0.73 3.50 29.13; 2.18 7.50 28.66; 2.18 2.69 28.64; 0.73 5.08 28.41; 2.18 5.92 27.97; 2.18 1.29 27.62; 0.73 1.31 26.67; 2.18 6.13 26.25; 0.73 6.15 25.29; 0.73 1.50 24.95; 2.18 2.34 24.51; 0.73 4.73 24.30; 0.73 -0.07 24.25; 2.18 3.92 23.82; 0.73 7.33 22.53; 2.18 3.69 22.12; 2.18 6.50 22.06; 0.73 1.28 21.73; 2.18 2.16 21.32; 2.18 5.07 21.10; 0.73 5.06 20.18; 2.18 2.52 19.61; 0.73 2.54 18.64; 0.73 5.33 18.49; 2.18 6.18 18.22; 0.73 0.99 17.87; 0.73 3.88 17.50; 2.18 0.09 17.47; 0.73 1.37 6.00; 0.73 3.62 6.29; 2.18 3.08 7.84; 0.73 1.45 8.13; 2.18 0.94 9.71; 2.18 3.14 10.03; 0.73 2.63 11.60; 2.18 1.00 11.89; 2.18 4.31 13.53; 0.73 2.71 13.78; 2.18 2.21 15.30; 0.73 0.59 15.50; 2.18 5.17 6.00; 2.18 7.41 6.29; 0.73 6.88 7.84; 2.18 5.25 8.13; 0.73 4.74 9.72; 0.73 6.93 10.03; 2.18 6.42 11.61; 0.73 4.81 11.91; 0.73 0.50 13.43; 2.18 6.45 13.82; 0.73 5.95 15.39; 2.18 4.31 15.75"}, "run_times": ["structure search with the learned potential PET-MAD and D3 (80 atoms): 223 s on 16 vCPUs (AMD EPYC).", "r²SCAN+rVV10 relaxation of the stack in our DFT code (80 atoms): 269 s on 16 vCPUs (AMD EPYC).", "r²SCAN+rVV10 gating of the stack with frozen ions in our DFT code (80 atoms): 232 s on 16 vCPUs (AMD EPYC).", "r²SCAN+rVV10 gating of the stack with relaxed ions in our DFT code (80 atoms): 832 s on 16 vCPUs (AMD EPYC).", "r²SCAN+rVV10 dielectric response of the bulk crystal in our DFT code (14 atoms): 41 s on 16 vCPUs (AMD EPYC)."]}